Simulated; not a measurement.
{"formula": "Ti5Ta4Nb", "space_group": "C2/m", "property": "Bader charges", "method": {"name": "r²SCAN, with Bader's analysis of the density", "program": "our DFT code", "known_error": "In our tests on over 100 crystals, our DFT code's and VASP's mean charges of an element differed by 0.01 e in the median, and by about 0.3 e at most, in perchlorates, where our DFT code's match a calculation with all the electrons."}, "notes": ["Sites are numbered by element in the order of the structure's list, and are given only where an element's atoms differ by 0.05 e or more.", "A Bader charge is not an oxidation state: in a salt it's usually smaller, and in an alloy it also counts how the atoms share the space.", "Our own script averages the atoms' charges, and gives any maximum of the density on a bond between two like atoms of a non-metal or metalloid to those atoms.", "Electrons between the atoms, as in an electride, count as an atom's unless the density has a maximum there.", "The values leave out spin–orbit coupling.", "The remaining notes are on the crystal's structure and ground state.", "r²SCAN can give a metal moments that are too large, or that the real one lacks, and can choose the wrong order."], "caution": "The crystal's structure or ground state is in some doubt; see the notes after the results.", "structure": {"cell": {"a": 16.562, "b": 3.3, "c": 6.588, "beta": 100.65}, "sites": [["Ti", "2a", 0, 0, 0], ["Ti", "4i", 0.196, 0, 0.084], ["Ti", "4i", 0.3973, 0, 0.6937], ["Ta", "4i", 0.2031, 0, 0.6077], ["Ta", "4i", 0.4027, 0, 0.2155], ["Nb", "2c", 0, 0, 0.5]], "relaxed_in": "r²SCAN", "starting_structure": "a calculated one from the Alexandria database"}, "values": {"mean_charges_e": {"Ti": 0.71, "Ta": -0.79, "Nb": -0.39}, "charges_of_unlike_sites_e": {"Ti1": 0.65, "Ti2": 0.71, "Ti3": 0.75, "Ta1": -0.71, "Ta2": -0.88}, "mean_basin_volumes_Å3": {"Ti": 13.5, "Ta": 22.5, "Nb": 19.6}}, "ground_state": {"method": "r²SCAN", "program": "our DFT code", "energy_above_hull_meV_per_atom": 74, "magnetic_order": "antiferromagnetic"}, "notes_on_the_results": {"notes": ["The remaining notes are on the crystal's structure and ground state.", "In its magnetic order, a distortion strains the crystal by up to 0.3% and shifts atoms by up to 0.02 Å, which is averaged out in the structure that is given."]}, "run_times": {"this_property": ["Our DFT code, r²SCAN single point with Bader charges (20 atoms, 288 k-points, spin-polarised): 3.2 min on 16 vCPUs (AMD EPYC)."]}}